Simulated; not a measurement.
{"formula": "Pb3O2Br2", "space_group": "Pnma", "property": "electric field gradients and quadrupole couplings", "method": {"name": "r²SCAN+rVV10", "program": "dft", "known_error": "In our tests on 74 crystals, 83 quadrupole couplings of various elements lay typically 10% from the measured ones, and within 25% four times in five, though small ones can be far off."}, "notes": ["The gradients are for atoms at rest. Vzz is the tensor's principal value of largest size. A coupling is the size of eQVzz/h, for the isotope's tabulated quadrupole moment Q (Stone, IAEA, INDC(NDS)-0833, 2021). A site's number counts its element's sites in the structure's order.", "Spin–orbit coupling is left out, which can move the gradients at and beside Pb. In our tests it moved some heavy elements' by next to nothing, and Bi's in Bi₂Se₃ by over half.", "We haven't compared a gradient at Pb1, Pb2 and Pb3 with measurement, so the known error doesn't cover it.", "The remaining notes are on the crystal's structure and ground state.", "The gap in r²SCAN+rVV10 is typically 20 to 30% too narrow, by our tests.", "With spin–orbit coupling a gap in r²SCAN+rVV10 is usually too narrow, so it needn't be nearer the real one than the gap without."], "caution": "Some of these results are doubtful; see the notes after them.", "values": {"sites": {"Pb1": {"Vzz_1e21_V_per_m2": -40.3, "asymmetry": 0.94}, "Pb2": {"Vzz_1e21_V_per_m2": -18.3, "asymmetry": 0.3}, "Pb3": {"Vzz_1e21_V_per_m2": -46.0, "asymmetry": 0.85}, "O": {"Vzz_1e21_V_per_m2": 2.27, "asymmetry": 0.78, "isotope": "17O", "quadrupole_coupling_size_MHz": 1.41, "highest_NQR_line_MHz": 0.386}, "Br1": {"Vzz_1e21_V_per_m2": 10.6, "asymmetry": 0.43, "Vzz_axis": "towards a neighbouring Pb", "isotope": "79Br", "quadrupole_coupling_size_MHz": 78.9, "highest_NQR_line_MHz": 40.6}, "Br2": {"Vzz_1e21_V_per_m2": 7.09, "asymmetry": 0.5, "Vzz_axis": "towards a neighbouring Pb", "isotope": "79Br", "quadrupole_coupling_size_MHz": 53.0, "highest_NQR_line_MHz": 27.6}}}, "structure": {"cell": {"a": 12.229, "b": 5.876, "c": 9.787}, "sites": [["Pb", "4c", 0.0583, 0.25, 0.2118], ["Pb", "4c", 0.0776, 0.25, 0.5802], ["Pb", "4c", 0.286, 0.25, 0.8698], ["O", "8d", 0.079, 0.0042, 0.3905], ["Br", "4c", 0.3113, 0.25, 0.1966], ["Br", "4c", 0.369, 0.25, 0.5758]], "relaxed_in": "r²SCAN+rVV10", "starting_structure": "a measured one from the Crystallography Open Database"}, "ground_state": {"method": "r²SCAN+rVV10", "program": "dft", "energy_above_hull_meV_per_atom": 0, "magnetic_order": "none"}, "notes_on_the_results": {"notes": ["By Löwdin's projections, Br1's p orbital along the axis of Vzz holds 1.73 electrons, and the two across it 1.83 each on average; Br2's p orbital along the axis of Vzz holds 1.77 electrons, and the two across it 1.85 each on average. These counts move charge from anions to cations, so they compare only between sites with like neighbours, and to about 0.03 electron. In our tests an imbalance of under 0.2 electron followed the gradient poorly.", "Where the asymmetry is near 1, Vzz's sign and axis say little.", "The remaining notes are on the crystal's structure and ground state.", "The ground state's band edges weren't searched for again with spin–orbit coupling, so its gap with that may be too wide."]}, "run_times": {"this_property": ["r²SCAN+rVV10 single point with electric field gradients (28 atoms, 60 k-points): 18 s on 16 vCPUs (AMD EPYC).", "r²SCAN+rVV10 single point (28 atoms, 60 k-points): 26 s on 16 vCPUs (AMD EPYC).", "Together these used 12 vCPU-minutes."]}}